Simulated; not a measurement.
{"formula": "SrTiN2", "space_group": "P4/nmm", "property": "point defect", "of": {"defect": "S on N's site", "site": ["N", "2c", 0.25, 0.25, 0.6765]}, "method": {"name": "r²SCAN supercell at one k-point, searched from several starting structures in PBEsol, relaxed in VASP, given its energies by single points in our DFT code, corrected for its size, and set against HSE06's band edges", "program": "VASP 6.6.1 for the supercells' structures, with our DFT code for their energies, our DFT code for the band edges and the permittivity, and pydefect 0.10.1 for the correction", "known_error": "Twenty donors' levels were 0.15 eV from measured ones on average, but the seven deeper than 0.1 eV were 0.4 off and the worst 1.4; formation energies were 0.5 eV off for Schottky and Frenkel pairs, nearly all in halides, and a like calculation of neutral oxygen vacancies was 0.8 eV off. All those tests but the oxygen vacancies' had VASP's energies for the supercells, and not our DFT code's. The cells weren't relaxed again in our DFT code, which would usually change the energies only slightly."}, "notes": ["Only the nearest neighbours are listed, so longer bonds may be left out.", "The remaining notes are on the crystal's structure and ground state.", "The gap in r²SCAN is typically 20 to 30% too narrow, by our tests."], "caution": "Some of these results are doubtful; see the notes after them.", "values": {"host_band_gap_eV": 1.96, "stable_charges": [1, 0], "further_charges_may_be_stable": true, "transition_levels": [{"charges": "+1/0", "above_valence_band_eV": 1.95, "below_conduction_band_eV": 0.01, "kind": "shallow donor"}], "formation_energy_with_fermi_level_at_valence_band_top_eV": {"+1": 0.16, "0": 2.11}, "formation_energy_with_fermi_level_in_mid_gap_eV": 1.14, "growth_for_these_energies": {"favours_the_defect": "most", "chemical_potentials_from_elements_at_0_K_eV": {"S": -3.41, "N": -1.03}, "in_equilibrium_with": ["solid TiN from the Materials Project", "solid SrS from the Materials Project"]}}, "structure": {"origin_choice": 2, "cell": {"a": 3.879, "c": 7.706}, "sites": [["Sr", "2c", 0.25, 0.25, 0.3382], ["Ti", "2c", 0.25, 0.25, 0.9133], ["N", "2a", 0.75, 0.25, 0], ["N", "2c", 0.25, 0.25, 0.6765]], "relaxed_in": "r²SCAN", "starting_structure": "a calculated one from the Materials Project"}, "ground_state": {"method": "r²SCAN", "program": "our DFT code", "energy_above_hull_meV_per_atom": 0, "magnetic_order": "none"}, "notes_on_the_results": {"notes": ["Charges from +1 to −1 were calculated, in a supercell of 64 atoms whose images lie 10.9 Å apart. There, at one mean-value k-point, away from Γ, VASP relaxed ten defect structures with PBEsol, and then, with r²SCAN, the best at each charge that the defect held. A relaxation stops, often at its first step in the second functional, once it is predicted to gain under 4 meV more in the first or 8 meV in the second, and that gain is counted. One that runs out of steps may have up to 50 meV left. The size correction (after Kumagai and Oba) uses a static permittivity of 19 to 28 by axis. Of two sites it is on the one that is lowest at a charge of +1, by 2.43 eV in PBEsol. Its other charges were started only there, and on another site its levels may differ.", "Aligned by the mean electrostatic potential, HSE06's valence-band top lies 0.46 eV below r²SCAN's, and its conduction-band bottom 0.32 eV above r²SCAN's, whose gap is 1.17 eV with the supercell's settings. Unless it is said below, a deep level stays put while those edges move, so its depth changes by that edge's shift.", "The formation energies and levels are from single points in our DFT code with r²SCAN, at the same k-point, on the structures that VASP relaxed: the perfect cell's and the defect's at a charge of +1. The elements' energies are our DFT code's too, as the chemical potentials are. The structures, the spins, the orbitals that decide which states count and the band masses are VASP's. So are r²SCAN's own gap and band edges above.", "The level (+1/0) is shallow: no deeper state of its electron was found by a search that began in PBEsol, and a hydrogen-like model with a calculated band mass of 0.32 free-electron masses binds it by under 0.01 eV.", "At a charge of +1, it has 1 Ti at 2.28 Å and 5 Sr at 2.70 to 2.89 Å, where N had 1 Ti at 1.82 Å and 5 Sr at 2.61 to 2.75 Å.", "At a charge of −1 the extra electrons spread widely from each of the search's usual starting structures that settled in PBEsol, whose conduction band lies too low. So three distorted starting structures were relaxed again at a k-point where that band lies 0.54 eV higher. None gave a settled structure with those electrons localised in the gap. A DX centre isn't ruled out.", "N₂ is taken as no richer than at 1000 K and 1 bar, and all else is at 0 K. The supercell's shape and volume were held, and the strain around this S reaches its images, so the formation energies may be too high or too low."]}, "run_times": {"this_property": ["Our DFT code, r²SCAN single point, 3 runs: from 4 s (8 atoms, 72 k-points) to 21 s (64 atoms, 1 k-point, charged cell) on 4 vCPUs, summing to 45 s.", "Our DFT code, HSE06 single point with band energies (8 atoms, 128 k-points, bands at 4 k-points): 36 s on 16 vCPUs (Intel Xeon).", "Our DFT code, r²SCAN single point with band energies (8 atoms, 216 k-points, bands at 4 k-points): 6 s on 4 vCPUs (Intel Xeon 6975P-C).", "Our DFT code, r²SCAN DFPT Γ-point phonons, permittivity and Born charges with their ground state (8 atoms, 192 k-points, further k-points of its own for the field's response): 53 s on 4 vCPUs (Intel Xeon 6975P-C).", "pydefect, finite-size charge corrections, 9 runs: 2 s each on 4 vCPUs, summing to 18 s.", "Its runs, timed or not, include those on the perfect crystal, and any on an element, but not those behind its hull of competing phases."]}}